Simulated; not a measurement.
{"material": "Mg₂La on AlN(0001)", "family": "contacts to nitride semiconductors", "design": {"semiconductor": "AlN", "face": "(0001)", "contact": "Mg2La"}, "name": "Mg₂La on AlN(0001)", "semiconductor": "AlN", "semiconductor_face": "(0001)", "contact": "Mg2La", "contact_structure": "relaxed from COD 2206344", "contact_space_group": "Fd-3m", "spin": "none, so any magnetic order is left out", "terminating_element": null, "segregated_element": null, "method": "Periodic cells of alternating semiconductor and contact, each with two interfaces and its own orientation of the contact, which takes the strain. The learned potential PET-MAD chose each cell's endings and arrangement. Our DFT code then relaxed all but the semiconductor's middle in r²SCAN (PAW, 480 eV). A barrier joins r²SCAN's Fermi level to the bulk's HSE06 band edges through the electrostatic potential in that middle, with spin–orbit coupling in the valence edge. It is the named face's, and the interface energy is the mean of that face's and the opposite one's. The interface energy is against the bulk semiconductor and the strained contact, whose strain energy is the learned potential's, at the chemical potentials given, which are in the middle of any range that is left free, and against the pure element for any added atoms. That with no reservoir has each cell at the potentials that favour it least, of those that the two crystals allow. A relaxation has settled once its forces are under 0.12 eV/Å and the next step promises under 0.03 eV, or once they are under 0.35 eV/Å and two steps have gained under 0.03 eV.", "check_against_measurements": {"summary": "This method failed its comparison with measurements on such contacts. Against published electron barriers of 13 contacts on GaN and AlN, it was 1.16 eV off (root mean square), though studies of n-type and p-type layers differ by more than that among themselves. Within one study, the difference between two contacts was 1.00 eV off, which is worse than the 0.42 eV of predicting none. AlGaN₂, BN, most compounds and interface energies are unchecked. That comparison came before the search was made to favour stoichiometric faces, and a rerun of most of its cases was still worse than predicting none. The calculated gaps of GaN and AlN are 3.15 and 5.61 eV, against a measured 3.43 (Liu et al., MRS Proceedings) and 6.02 (Physical Review B 82, 075208, 2010). So these values are this method's, and aren't known to be a real contact's.", "properties": {}}, "notes": ["with one cell, the barrier is that of the arrangement found, and another search could give a different one", "on this polar face the barrier is rough, as the potential's slope in the semiconductor's middle is followed in a straight line to the face", "every interface is clean and at 0 K; the search lets the outer 3 to 4 Å of each crystal mix, which for a reactive metal can take up most or all of the contact, as that may be only 11 Å thick", "the search is short and can miss the lowest arrangement, and the barriers have no image lowering or band bending", "the k-mesh is shifted to leave out the zone's centre, so states at a band's very edge aren't sampled; a negative barrier means that the Fermi level lies in the band, and its size is rough", "VASP supplied the band edges' small steps from the k-mesh to the true extrema, and the spin–orbit shift", "in choosing the cells, any more or less N than a stoichiometric face has was priced at whichever end of the semiconductor's range of chemical potentials favours it least", "the search could add or remove outer atoms, so the element that meets the contact needn't be the one that usually ends this face"], "electron_barrier_eV": 2.57, "hole_barrier_eV": 3.04, "hse06_band_gap_eV": 5.61, "interface_energy_J_per_m2": 1.36, "interface_energy_with_no_reservoir_J_per_m2": 1.45, "values_are": "means over the cells", "cells_without_a_result": 0, "barrier_standard_error_eV": 0.27, "barrier_standard_error_is": "from the 0.27 eV by which such a contact's cells usually scatter", "chemical_potentials_against_the_elements_eV": {"Al": -1.63, "N": -1.63, "Mg": -0.12, "La": -0.23}, "cells": [{"contact_face": "(111)", "contact_strains_percent": [-0.1, -0.1], "area_angstrom2": 33.4, "formula": "Al36La6Mg15N36", "electron_barrier_eV": 2.57, "hole_barrier_eV": 3.04, "interface_energy_J_per_m2": 1.36, "rough_electron_barrier_at_the_opposite_face_eV": 1.49, "k_mesh": [6, 6, 1], "largest_force_eV_per_angstrom": 0.084, "relaxation_settled": true, "thickest_mixed_layer_angstrom": 0.0, "contact_atoms": 21, "contact_atoms_over_3.6_angstrom_from_the_semiconductors": 15, "structure_from_the_learned_potential": {"lattice_angstrom": [[6.212, 0.0, 0.0], [-3.106, 5.38, 0.0], [0.015, 1.797, 39.164]], "species": ["La", "Mg", "La", "Mg", "Mg", "Mg", "N", "N", "N", "N", "Al", "Al", "Al", "Al", "N", "N", "N", "N", "Al", "Al", "Al", "Al", "N", "N", "N", "N", "Al", "Al", "Al", "Al", "N", "N", "N", "N", "Al", "Al", "Al", "Al", "N", "N", "N", "N", "Al", "Al", "Al", "Al", "N", "N", "N", "N", "Al", "Al", "Al", "Al", "N", "N", "N", "N", "Al", "Al", "Al", "Al", "N", "N", "N", "N", "Al", "Al", "Al", "Al", "N", "N", "N", "N", "Al", "Al", "Al", "Al", "Mg", "Mg", "Mg", "La", "Mg", "La", "Mg", "Mg", "Mg", "La", "Mg", "La", "Mg", "Mg", "Mg"], "cartesian_positions_angstrom": [[1.553, 4.483, -14.91], [-1.552, 2.69, -14.258], [1.553, 0.899, -13.458], [3.075, 3.608, -11.85], [4.66, 0.853, -11.848], [0.036, 3.608, -11.846], [-1.554, 2.687, -10.407], [3.072, 5.357, -10.361], [1.552, 2.727, -10.361], [0.034, 5.357, -10.36], [-1.553, 4.519, -9.682], [0.034, 1.772, -9.683], [3.073, 1.772, -9.683], [1.553, 4.48, -9.588], [-1.553, 4.486, -7.813], [0.004, 1.789, -7.813], [3.102, 1.79, -7.813], [1.553, 4.482, -7.75], [4.658, 2.688, -7.182], [1.552, 2.681, -7.155], [0.006, 0.002, -7.155], [3.1, 0.002, -7.156], [0.003, 0.0, -5.284], [-1.553, 2.689, -5.3], [3.103, 0.0, -5.284], [1.553, 2.685, -5.284], [1.553, 4.482, -4.668], [3.107, 1.793, -4.665], [-1.553, 4.48, -4.665], [-0.002, 1.793, -4.665], [1.553, 4.483, -2.781], [3.106, 1.793, -2.781], [-1.553, 4.483, -2.781], [0.0, 1.793, -2.781], [0.0, 0.0, -2.193], [-1.553, 2.69, -2.193], [3.106, 0.0, -2.193], [1.553, 2.69, -2.193], [0.0, 0.0, -0.294], [-1.553, 2.69, -0.294], [3.106, 0.0, -0.294], [1.553, 2.69, -0.294], [1.553, 4.483, 0.294], [3.106, 1.793, 0.294], [-1.553, 4.483, 0.294], [0.0, 1.793, 0.294], [1.553, 4.483, 2.193], [3.106, 1.793, 2.193], [-1.553, 4.483, 2.193], [0.0, 1.793, 2.193], [0.0, 0.0, 2.781], [-1.553, 2.69, 2.781], [3.106, 0.0, 2.781], [1.553, 2.69, 2.781], [0.001, -0.001, 4.692], [-1.553, 2.692, 4.692], [3.104, -0.0, 4.692], [1.553, 2.69, 4.689], [1.553, 4.484, 5.257], [3.106, 1.794, 5.257], [-1.553, 4.484, 5.266], [0.0, 1.794, 5.257], [3.106, 1.794, 7.173], [0.001, 1.794, 7.172], [1.553, 4.484, 7.173], [-1.552, 4.484, 7.199], [1.553, 2.692, 7.73], [4.659, 2.678, 7.734], [3.117, 0.008, 7.735], [6.201, 0.008, 7.734], [1.551, 2.691, 9.639], [4.657, 2.678, 9.67], [3.116, 0.008, 9.671], [6.198, 0.008, 9.67], [-1.555, 4.484, 10.132], [0.026, 1.81, 10.296], [3.075, 1.812, 10.299], [1.552, 4.45, 10.3], [6.212, -0.0, 12.547], [3.109, 0.001, 12.548], [4.656, 2.686, 12.552], [1.554, 2.688, 13.712], [4.664, 0.89, 14.97], [-1.548, 4.476, 15.691], [1.564, 4.465, 17.41], [3.103, 1.795, 17.41], [0.024, 1.796, 17.408], [-1.543, 4.481, 19.213], [1.566, 2.688, 19.906], [4.67, 0.9, 20.537], [1.569, 0.908, 22.41], [0.025, 3.581, 22.41], [3.113, 3.582, 22.41]]}, "structure_relaxed_in_r2scan": {"lattice_angstrom": [[6.212, 0.0, 0.0], [-3.106, 5.38, 0.0], [-0.045, 1.822, 39.557]], "species": ["La", "Mg", "La", "Mg", "Mg", "Mg", "N", "N", "N", "N", "Al", "Al", "Al", "Al", "N", "N", "N", "N", "Al", "Al", "Al", "Al", "N", "N", "N", "N", "Al", "Al", "Al", "Al", "N", "N", "N", "N", "Al", "Al", "Al", "Al", "N", "N", "N", "N", "Al", "Al", "Al", "Al", "N", "N", "N", "N", "Al", "Al", "Al", "Al", "N", "N", "N", "N", "Al", "Al", "Al", "Al", "N", "N", "N", "N", "Al", "Al", "Al", "Al", "N", "N", "N", "N", "Al", "Al", "Al", "Al", "Mg", "Mg", "Mg", "La", "Mg", "La", "Mg", "Mg", "Mg", "La", "Mg", "La", "Mg", "Mg", "Mg"], "cartesian_positions_angstrom": [[1.56, 4.48, -14.957], [-1.552, 2.69, -14.359], [1.546, 0.902, -13.817], [3.064, 3.611, -11.884], [4.653, 0.85, -11.88], [0.038, 3.616, -11.88], [-1.553, 2.69, -10.358], [3.064, 5.356, -10.284], [1.552, 2.738, -10.284], [0.041, 5.356, -10.281], [-1.554, 4.521, -9.679], [0.032, 1.774, -9.68], [3.072, 1.775, -9.679], [1.553, 4.483, -9.569], [-1.553, 4.484, -7.778], [0.001, 1.793, -7.778], [3.105, 1.793, -7.778], [1.553, 4.483, -7.705], [4.659, 2.69, -7.184], [1.553, 2.683, -7.163], [0.006, 0.004, -7.163], [3.099, 0.004, -7.163], [0.004, 0.002, -5.27], [-1.553, 2.69, -5.282], [3.102, 0.002, -5.27], [1.553, 2.685, -5.27], [1.553, 4.483, -4.682], [3.106, 1.794, -4.676], [-1.553, 4.482, -4.676], [-0.001, 1.794, -4.676], [1.553, 4.483, -2.781], [3.106, 1.793, -2.781], [-1.553, 4.483, -2.781], [0.0, 1.793, -2.781], [0.0, 0.0, -2.193], [-1.553, 2.69, -2.193], [3.106, 0.0, -2.193], [1.553, 2.69, -2.193], [0.0, 0.0, -0.294], [-1.553, 2.69, -0.294], [3.106, 0.0, -0.294], [1.553, 2.69, -0.294], [1.553, 4.483, 0.294], [3.106, 1.793, 0.294], [-1.553, 4.483, 0.294], [0.0, 1.793, 0.294], [1.553, 4.483, 2.193], [3.106, 1.793, 2.193], [-1.553, 4.483, 2.193], [0.0, 1.793, 2.193], [0.0, 0.0, 2.781], [-1.553, 2.69, 2.781], [3.106, 0.0, 2.781], [1.553, 2.69, 2.781], [0.001, -0.0, 4.677], [-1.552, 2.691, 4.677], [3.106, -0.001, 4.677], [1.553, 2.69, 4.676], [1.554, 4.483, 5.271], [3.106, 1.793, 5.271], [-1.552, 4.483, 5.277], [0.001, 1.793, 5.271], [3.107, 1.793, 7.165], [0.001, 1.793, 7.165], [1.554, 4.483, 7.165], [-1.552, 4.483, 7.178], [1.554, 2.69, 7.764], [4.66, 2.682, 7.764], [3.114, 0.004, 7.764], [6.206, 0.004, 7.765], [1.554, 2.69, 9.655], [4.66, 2.68, 9.666], [3.115, 0.004, 9.666], [6.204, 0.005, 9.668], [-1.552, 4.482, 10.22], [0.022, 1.806, 10.32], [3.087, 1.805, 10.318], [1.554, 4.458, 10.32], [6.212, -0.0, 12.651], [3.094, -0.003, 12.652], [4.656, 2.703, 12.651], [1.554, 2.689, 13.964], [4.635, 0.912, 15.092], [-1.585, 4.503, 15.875], [1.524, 4.482, 17.568], [3.065, 1.819, 17.564], [-0.011, 1.822, 17.568], [-1.577, 4.5, 19.504], [1.524, 2.71, 20.101], [4.622, 0.922, 20.697], [1.514, 0.915, 22.635], [-0.047, 3.618, 22.64], [3.074, 3.617, 22.635]]}}], "notes_on_the_results": {"notes": ["the search could add or remove atoms at the chemical potentials given, as if from a reservoir, and the interface energy includes what that gained; had the two crystals been their only source, with pure elements left over, the same cells would give 1.45 J/m², or less if those elements reacted in turn"]}, "run_times": ["structure search with the learned potential PET-MAD (93 atoms): 441 s on 16 vCPUs (AMD EPYC).", "r²SCAN relaxation in our DFT code (93 atoms): 455 s on 16 vCPUs (Intel Xeon).", "r²SCAN single point in our DFT code (93 atoms): 145 s on 16 vCPUs (AMD EPYC)."]}